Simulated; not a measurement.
{"formula": "BaMgAg2In", "space_group": "I-4m2", "property": "electric field gradients and quadrupole couplings", "method": {"name": "r²SCAN", "program": "dft", "known_error": "In our tests on 74 crystals, 83 quadrupole couplings of various elements lay typically 10% from the measured ones, and within 25% four times in five, though small ones can be far off."}, "notes": ["The gradients are for atoms at rest. Vzz is the tensor's principal value of largest size. A coupling is the size of eQVzz/h, for the isotope's tabulated quadrupole moment Q (Stone, IAEA, INDC(NDS)-0833, 2021).", "Spin–orbit coupling is left out, which can move the gradients at and beside In. In our tests it moved some heavy elements' by next to nothing, and Bi's in Bi₂Se₃ by over half."], "caution": "Some of these results are doubtful; see the notes after them.", "structure": {"cell": {"a": 4.601, "c": 12.572}, "sites": [["Ba", "2a", 0, 0, 0], ["Mg", "2c", 0, 0.5, 0.25], ["Ag", "4e", 0, 0, 0.3857], ["In", "2d", 0, 0.5, 0.75]], "relaxed_in": "r²SCAN", "starting_structure": "a calculated one from the Alexandria database"}, "values": {"sites": {"Ba": {"Vzz_1e21_V_per_m2": 1.85, "asymmetry": 0.0, "isotope": "137Ba", "quadrupole_coupling_size_MHz": 10.5, "highest_NQR_line_MHz": 5.27}, "Mg": {"Vzz_1e21_V_per_m2": 0.35, "asymmetry": 0.0, "isotope": "25Mg", "quadrupole_coupling_size_MHz": 1.69, "highest_NQR_line_MHz": 0.507}, "Ag": {"Vzz_1e21_V_per_m2": 7.37, "asymmetry": 0.43}, "In": {"Vzz_1e21_V_per_m2": -5.45, "asymmetry": 0.0, "Vzz_axis": "along c", "isotope": "115In", "quadrupole_coupling_size_MHz": 102, "highest_NQR_line_MHz": 17.0}}}, "ground_state": {"method": "r²SCAN", "program": "dft", "energy_above_hull_meV_per_atom": 77, "magnetic_order": "none"}, "notes_on_the_results": {"notes": ["By Löwdin's projections, In's p orbital along the axis of Vzz holds 0.92 electrons, and the two across it 0.92 each on average. These counts move charge from anions to cations, so they compare only between sites with like neighbours, and to about 0.03 electron. In our tests an imbalance of under 0.2 electron followed the gradient poorly.", "At Ba, Mg and Ag, a coarser mesh of k-points may change the gradient by up to a quarter, or by 0.04 × 10²¹ V/m² where it is small."]}, "run_times": {"this_property": ["r²SCAN single point with electric field gradients, 2 runs (5 atoms): 24 s (1,600 k-points) and 34 s (3,087 k-points) on 4 vCPUs (AMD EPYC).", "r²SCAN single point (5 atoms, 800 k-points): 18 s on 4 vCPUs (AMD EPYC).", "Together these used 5.1 vCPU-minutes."]}}